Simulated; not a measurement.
{"formula": "Ba2Si5N8", "space_group": "Pmn2_1", "property": "point defect", "of": {"defect": "interstitial Si"}, "method": {"name": "HSE06 supercell at one k-point, with the atoms held where r²SCAN left them after a search in PBEsol, and corrected for its size", "program": "VASP 6.6.1, with our DFT code for the band gap and the permittivities, and pydefect 0.10.1 for the correction"}, "notes": ["Charges from +4 to 0 were calculated, in a supercell of 120 atoms whose images lie 11.7 Å apart. There, at one mean-value k-point, away from Γ, VASP relaxed 19 defect structures with PBEsol, and then, with r²SCAN, the best at each charge that the defect held. A relaxation stops, often at its first step in the second functional, once it is predicted to gain under 4 meV more in the first or 8 meV in the second, and that gain is counted. One that runs out of steps may have up to 50 meV left. The size correction (after Kumagai and Oba) uses a static permittivity of 10.2 to 12.2 by axis.", "Each charge's spin was chosen at a k-point that splits degenerate levels, and in PBEsol unless another came close there, so a higher one may be the true one. Only its likeliest places were calculated, so a lower one may have been missed. Only the nearest neighbours are listed, so longer bonds may be left out.", "The remaining notes are on the crystal's structure and ground state.", "The gap in r²SCAN is typically 20 to 30% too narrow, by our tests."], "caution": "Some of these results are doubtful; see the notes after them.", "structure": {"cell": {"a": 5.784, "b": 6.968, "c": 9.387}, "sites": [["Ba", "2a", 0, 0.1201, 0], ["Ba", "2a", 0, 0.1442, 0.3676], ["Si", "2a", 0, 0.5804, 0.9072], ["Si", "2a", 0, 0.6001, 0.4712], ["Si", "2a", 0, 0.9475, 0.6903], ["Si", "4b", 0.2493, 0.6639, 0.1887], ["N", "2a", 0, 0.4235, 0.6031], ["N", "2a", 0, 0.5818, 0.0973], ["N", "2a", 0, 0.8014, 0.8386], ["N", "2a", 0, 0.8242, 0.5327], ["N", "4b", 0.2383, 0.0947, 0.6982], ["N", "4b", 0.2469, 0.554, 0.3611]], "relaxed_in": "r²SCAN", "starting_structure": "a calculated one from the Materials Project"}, "values": {"host_band_gap_eV": 4.13, "stable_charges": [4, 2, 1, 0], "further_charges_may_be_stable": true, "transition_levels": [{"charges": "+4/+2", "above_valence_band_eV": 1.38, "below_conduction_band_eV": 2.75}, {"charges": "+2/+1", "above_valence_band_eV": 2.83, "below_conduction_band_eV": 1.3}, {"charges": "+1/0", "above_valence_band_eV": 2.92, "below_conduction_band_eV": 1.2}]}, "ground_state": {"method": "r²SCAN", "program": "our DFT code", "energy_above_hull_meV_per_atom": 0, "magnetic_order": "none"}, "notes_on_the_results": {"notes": ["VASP then ran HSE06 on five of the defect's structures and on the perfect cell, with the atoms held. Those are the states that were stable in r²SCAN or might become so, and the hybrid hasn't tested any other charge. The valence-band top is the perfect cell's highest level, moved by r²SCAN's step from its k-point to the true top, and the gap of 4.1 eV is HSE06's by our DFT code.", "As the Fermi level rises through the gap, the defect's charge goes from +4 to +2, then +1, then 0. (+4/+2) lies 1.38 eV above the valence-band top and 2.75 eV below the conduction-band bottom. It takes more than one electron at once (negative U), and there the charge +3 lies 0.47 eV higher. (+2/+1) lies 2.83 eV above the valence-band top and 1.30 eV below the conduction-band bottom. (+1/0) lies 2.92 eV above the valence-band top and 1.20 eV below the conduction-band bottom. No negative state was found to be stable in the gap.", "Counting from the valence-band top, the study from r²SCAN's energies, in the same gap, has (+4/+2) at 1.44 eV; (+2/+1) at 2.83 eV; (+1/0) at 3.02 eV.", "At a charge of +2, it has 3 N at 1.80 to 2.02 Å. At a charge of +1, with one unpaired electron and 48% of the atoms' spin on one Si, it has 2 N at 1.87 to 1.92 Å. At a charge of 0, it has 2 N at 1.98 Å. At a charge of +4, it has 4 N at 1.71 to 1.79 Å.", "No run was made at a negative charge, since the search stops where PBEsol shows no level of the defect's own for more electrons, so such a state isn't ruled out.", "The charge +1 is stable by only 0.04 eV, which is within this method's error, so it may not be stable at all. HSE06 often makes so wide a gap too narrow, by a few tenths of an eV or, in the widest, by over 2 eV, so levels may lie further from one edge or both than is given, and one just inside the true gap may be missed."], "on_the_method": {"known_error": "This sort of defect wasn't checked systematically, but donors' levels deeper than 0.1 eV were 0.3 eV from measured ones on average, and anion vacancies' 0.5 eV."}}, "run_times": {"this_property": ["Our DFT code, r²SCAN single point (30 atoms, 24 k-points): 14 s on 4 vCPUs (AMD EPYC).", "Our DFT code, HSE06 single point with band energies (30 atoms, 18 k-points, bands at 2 k-points): 1.9 min on 16 vCPUs (AMD EPYC).", "Our DFT code, r²SCAN single point with band energies (30 atoms, 75 k-points, bands at 4 k-points): 9 s on 16 vCPUs (AMD EPYC).", "Our DFT code, r²SCAN DFPT Γ-point phonons, permittivity and Born charges with their ground state (30 atoms, 24 k-points, further k-points of its own for the field's response): 82 s on 16 vCPUs (AMD EPYC).", "pydefect, finite-size charge corrections, 22 runs: 2 to 3 s each on 4 vCPUs, summing to 57 s.", "Its runs, timed or not, include those on the perfect crystal, and the semilocal search for the defect's structures."]}}